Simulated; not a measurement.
{"material": "P6₃/mmc PdTe(10-10) on Pm-3m FeCo(110)", "family": "joints between two conductors", "design": {"substrate": "FeCo", "film": "PdTe", "fit": 1}, "method": "One abrupt interface between two stoichiometric slabs in vacuum, at 0 K, with the film strained to the substrate. Indices are on the axes of each space group's standard setting. Each crystal was relaxed beforehand in r²SCAN+rVV10 in VASP. The learned potential PET-MAD ranked its faces and endings, and with D3 chose the arrangement, and but for magnetic metals and some other magnets set the film's thinning and inner displacements and each slab's far face, which DFT holds as they are. r²SCAN+rVV10 in our DFT code (PAW, 480 eV, dipole correction) relaxed up to 6 Å on each side of the interface, and the same atoms of each slab alone, for up to three pairs of endings. The values are those of the pair with the highest work of separation less the cost of its two cuts, which is the potential's less what the bare slabs gain in DFT.", "check_against_measurements": {"summary": "The works were compared with published values for 30 pairs. The 6 pairs of solid elements, whose values rest on estimated surface energies, were 0.27 J/m² off (root mean square), but the 24 of a metal on a carbide, nitride or boride, mostly measured as liquid drops and then raised by 28% (the median by which the solid metals' calculated surface energies exceed their liquids' measured surface tensions), were 1.3 J/m² too high on average, and their differences hardly beat predicting none (1.15 against 1.26 J/m²). The work functions of 41 faces, nearly all of elements, were 0.31 eV off, and 0.11 eV too low on average. Works between other compounds, and the distance, are unchecked. About a fifth of the library was added after this comparison: most of its magnets, ordered alloys and semimetals, every crystal of over 24 atoms, and those with Pr, Nd or a noble gas.", "properties": {"work of separation": {"bar": "missed, with an error in a change of 1.18 J/m², against a bar of 0.45 and 1.44 for predicting no change", "least_change_taken_as_resolved": "1.45 J/m²"}, "contact potential": {"bar": "missed, with an error in a change of 0.41 eV, against a bar of 0.30 and 0.82 for predicting no change", "least_change_taken_as_resolved": "0.45 eV"}}}, "warnings": ["Nothing tests how far the two crystals would react in time, or whether this interface could be grown. Other faces, endings or oxygen contents can give very different values."], "substrate": {"formula": "FeCo", "space_group": "Pm-3m", "lattice_lengths_A": [2.828, 2.828, 2.828], "face": "(110)", "cells_in_the_ending": 1, "outer_planes_before_relaxing": "FeCo, FeCo at 2.0 Å", "on_the_relaxed_bare_face": "each element's outermost atom lies at a depth of 0.0 Å for Fe and 0.1 Å for Co", "bare_work_function_eV": 5.02}, "film": {"formula": "PdTe", "space_group": "P6_3/mmc", "lattice_lengths_A": [4.17, 4.17, 5.708], "face": "(10-10)", "cells_in_the_ending": 1, "outer_planes_before_relaxing": "Te, Pd₂ at 1.2 Å, Te at 2.4 Å", "on_the_relaxed_bare_face": "each element's outermost atom lies at a depth of 0.0 Å for Te and 1.3 Å for Pd", "note": "The lattice lengths are the unstrained crystal's, and the bare levels the strained film's.", "bare_work_function_eV": 4.98}, "fit": "1 cell of PdTe(10-10) on 2 of FeCo(110), with [1-210] along [1-10], in 22.6 Å² and 40 atoms; the film is strained by −0.9% and −4.1% in the plane and +3.8% along its normal", "values": {"work_of_separation_J_per_m2": 2.02, "shortest_distance_across_A": 2.52, "contact_potential_eV": -0.04}, "standard_errors": {}, "definitions": {"work_of_separation_J_per_m2": "The energy to part the interface into two relaxed slabs, with the film still strained.", "shortest_distance_across_A": "The shortest distance between an atom of the substrate and one of the film.", "contact_potential_eV": "The film's work function less the substrate's, on the bare faces that join."}, "search": ["the learned potential PET-MAD, with D3's dispersion, relaxed 32 placings, and has a work of separation of 2.20 J/m² for this one", "FeCo ends, before relaxing and in one cell of its face, in FeCo, FeCo at 2.0 Å", "PdTe ends, before relaxing and in one cell of its face, in Te, Pd₂ at 1.2 Å, Te at 2.4 Å", "the potential has no spin, and was given Cr in place of Fe and Ni in place of Co", "in the search, ferromagnetic FeCo kept its bulk's structure throughout"], "other_endings": [], "bonding": "shortest distance across 2.52 Å (Te–Fe, the film's atom first); contacts within 1.17 times their covalent radii and 0.7 Å of both atoms' shortest: Te–Fe 8.8 per nm² at 2.52–2.69 Å, Pd–Co 8.8 per nm² at 2.56–2.72 Å, Pd–Fe 8.8 per nm² at 2.86–2.93 Å, Te–Co 8.8 per nm² at 2.90–3.00 Å", "structure": {"cell_A": [[0.0, 3.999, 0.0], [-5.656, 0.0, 0.0], [0.0, 0.0, 40.32]], "symbols": "Fe Co Fe Co Fe Co Fe Co Fe Co Fe Co Fe Co Fe Co Fe Co Fe Co Fe Co Fe Co Te Pd Pd Te Te Pd Pd Te Te Pd Pd Te Te Pd Pd Te", "substrate_atoms": 24, "positions_from_the_learned_potential_A": [[-2.83, 2.0, 7.39], [-1.41, 0.0, 7.39], [-2.83, 0.0, 9.39], [-1.41, 2.0, 9.39], [-2.83, 2.0, 11.39], [-1.41, 0.0, 11.39], [-2.83, 0.0, 13.39], [-1.41, 2.0, 13.39], [-2.83, 2.0, 15.39], [-1.41, 0.0, 15.39], [-2.83, 0.0, 17.39], [-1.41, 2.0, 17.39], [0.0, 2.0, 7.39], [-4.24, 0.0, 7.39], [0.0, 0.0, 9.39], [-4.24, 2.0, 9.39], [0.0, 2.0, 11.39], [-4.24, 0.0, 11.39], [0.0, 0.0, 13.39], [-4.24, 2.0, 13.39], [0.0, 2.0, 15.39], [-4.24, 0.0, 15.39], [0.0, 0.0, 17.39], [-4.24, 2.0, 17.39], [-4.34, 1.49, 32.93], [-0.08, 3.49, 31.64], [-2.95, 3.49, 31.64], [-1.52, 1.49, 30.52], [-4.34, 3.49, 29.18], [-0.11, 1.49, 27.95], [-2.92, 1.49, 27.95], [-1.51, 3.49, 26.68], [-4.34, 1.49, 25.49], [-0.07, 3.49, 24.07], [-2.93, 3.49, 24.29], [-1.58, 1.5, 23.04], [-4.43, 3.52, 21.63], [-5.36, 1.54, 19.66], [-2.85, 1.51, 20.69], [-1.53, 3.52, 19.5]], "relaxed_positions_A": [[-2.83, 2.0, 7.39], [-1.41, 0.0, 7.39], [-2.83, 0.0, 9.39], [-1.41, 2.0, 9.39], [-2.83, 2.0, 11.39], [-1.41, 0.0, 11.39], [-2.83, -0.0, 13.39], [-1.41, 2.0, 13.38], [-2.82, 2.0, 15.38], [-1.41, -0.0, 15.39], [-2.93, -0.0, 17.34], [-1.42, 1.99, 17.36], [0.0, 2.0, 7.39], [-4.24, 0.0, 7.39], [0.0, 0.0, 9.39], [-4.24, 2.0, 9.39], [0.0, 2.0, 11.39], [-4.24, 0.0, 11.39], [-0.0, -0.0, 13.39], [-4.25, 2.0, 13.38], [-0.01, 2.0, 15.41], [-4.26, -0.0, 15.36], [0.07, -0.01, 17.44], [-4.23, 1.99, 17.28], [-4.52, 1.89, 32.94], [-0.25, 3.89, 31.66], [-3.13, 3.89, 31.66], [-1.69, 1.89, 30.54], [-4.52, 3.89, 29.2], [-0.28, 1.89, 27.97], [-3.1, 1.89, 27.97], [-1.68, 3.89, 26.7], [-4.51, 1.89, 25.5], [-0.24, 3.89, 24.15], [-3.11, 3.89, 24.24], [-1.68, 1.89, 23.05], [-4.51, 3.91, 21.72], [-5.44, 1.94, 19.53], [-3.0, 1.91, 20.74], [-1.64, 3.92, 19.51]], "largest_force_eV_per_A": 0.052}, "run_times": ["structure search with the learned potential PET-MAD and D3 (40 atoms): 78 s on 16 vCPUs (Intel Xeon).", "r²SCAN+rVV10 relaxation of a slab in our DFT code, 2 runs (40 atoms): 1,483 to 3,649 s each on 16 vCPUs (AMD EPYC).", "r²SCAN+rVV10 single point of a slab in our DFT code (40 atoms): 2,666 s on 16 vCPUs (AMD EPYC).", "r²SCAN+rVV10 relaxation of a slab in our DFT code, 2 runs (16 to 24 atoms): 26 to 61 s each on 16 vCPUs (AMD EPYC).", "r²SCAN+rVV10 single point of a slab in our DFT code, 2 runs (16 to 24 atoms): 16 to 19 s each on 16 vCPUs (AMD EPYC)."]}